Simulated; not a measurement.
{"material": "amorphous Si₅₀Bi₃₉Hf₁₁ oxide", "nominal_atomic_percent": {"Bi": 13.9, "Hf": 3.92, "O": 64.35, "Si": 17.83}, "how_its_cells_were_made": "The learned potential PET-MAD-S 1.6 cooled 6 melts of about 101 atoms (starting temperature 3900 to 4300 K) at 85 to 95 K/ps, with its pressure corrected to DFT's, to 45% of their starting temperature, and then to 300 K in a few ps. VASP, in r²SCAN+rVV10 without spin, then relaxed each glass's atoms and volume at 0 K. Springs kept the hot anions from pairing. So fast a quench leaves more disorder than a real glass has, and the composition may really crystallise or unmix.", "cell": "Number 5 of 6. One cell's values scatter about the glass's.", "atoms_in_the_cell": {"Bi": 14, "Hf": 4, "O": 65, "Si": 18}, "structure": {"method": "A learned potential's quench, last relaxed in r²SCAN+rVV10 by our DFT code.", "cubic_cell_side_angstrom": 11.282, "positions_angstrom": {"Bi": [[0.84, 5.39, 9.1], [2.76, 8.8, 5.39], [1.76, 8.49, 10.54], [9.34, 6.44, 11.11], [1.95, 1.02, 3.34], [3.04, 0.38, 8.47], [1.29, 6.3, 2.34], [3.76, 4.01, 0.78], [11.15, 2.01, 6.47], [5.57, 6.51, 9.75], [10.83, 3.38, 1.44], [9.9, 10.84, 10.84], [5.15, 10.68, 4.09], [8.49, 10.76, 6.69]], "Hf": [[7.17, 1.5, 1.55], [9.48, 5.22, 4.33], [6.35, 5.65, 5.87], [8.41, 10.08, 3.21]], "O": [[3.0, 10.83, 10.53], [9.93, 9.54, 1.8], [4.01, 3.43, 2.78], [0.37, 11.25, 2.54], [4.43, 8.47, 3.64], [2.13, 1.46, 6.49], [4.63, 9.72, 6.25], [8.44, 3.05, 0.99], [4.16, 2.0, 4.96], [5.79, 5.14, 7.95], [3.37, 6.84, 1.61], [5.87, 6.7, 2.08], [0.52, 8.76, 3.62], [7.42, 7.45, 9.24], [4.81, 8.97, 1.12], [8.86, 9.74, 9.34], [6.65, 10.62, 2.06], [1.4, 5.84, 7.03], [3.33, 0.27, 1.9], [10.8, 11.03, 7.13], [0.27, 9.2, 9.07], [1.26, 9.23, 1.13], [10.09, 7.09, 4.8], [2.66, 10.64, 4.46], [6.57, 9.6, 8.03], [10.99, 1.91, 4.29], [10.39, 4.65, 11.11], [3.94, 3.16, 7.38], [8.78, 3.36, 3.88], [1.09, 0.78, 9.02], [7.64, 8.34, 2.91], [5.68, 4.09, 4.81], [9.71, 9.74, 4.71], [8.74, 0.91, 2.94], [6.68, 9.38, 10.77], [5.29, 0.27, 0.24], [8.64, 6.1, 1.93], [1.68, 4.39, 1.37], [0.4, 1.96, 11.27], [10.06, 5.65, 8.45], [6.07, 1.81, 3.26], [6.06, 3.0, 0.6], [8.98, 1.3, 5.63], [10.45, 4.42, 5.99], [7.75, 0.93, 8.06], [7.15, 10.5, 4.79], [7.33, 5.24, 10.87], [7.57, 2.88, 9.79], [10.97, 4.99, 3.1], [0.29, 8.72, 6.3], [0.62, 3.28, 8.78], [9.94, 1.53, 9.44], [4.6, 7.95, 8.38], [3.35, 2.11, 11.18], [7.45, 6.02, 4.14], [2.22, 3.82, 5.43], [2.11, 10.03, 7.44], [0.35, 7.04, 11.04], [2.18, 6.32, 4.45], [3.5, 5.13, 9.18], [6.13, 7.58, 6.23], [9.11, 3.23, 7.76], [8.16, 0.36, 0.23], [3.88, 5.58, 6.4], [8.19, 5.34, 6.49]], "Si": [[7.39, 6.78, 2.7], [10.75, 8.52, 4.89], [2.3, 5.43, 5.78], [0.48, 9.8, 7.58], [0.22, 9.69, 2.25], [0.28, 2.0, 9.7], [9.47, 4.74, 7.26], [5.07, 2.93, 3.88], [3.64, 0.58, 0.35], [4.2, 4.73, 7.81], [7.41, 9.06, 9.35], [9.33, 1.88, 4.14], [4.58, 7.73, 2.18], [3.13, 2.63, 6.06], [5.89, 10.09, 0.69], [5.47, 8.67, 7.21], [8.52, 2.12, 8.77], [7.38, 3.67, 11.19]]}}, "density": {"method": "The volume that VASP's r²SCAN+rVV10 gave after the learned potential's quench.", "known_error": "It was 4% from the measured density (root mean square) in 45 oxide glasses and dense films.", "g_per_cm3": 6.0}, "thermal_conductivity": {"method": "Calculated by the harmonic theory of Allen and Feldman, in r²SCAN+rVV10 without spin, by our plane-wave PAW DFT code. That relaxed the cell's atoms again at its volume, to 0.003 eV/Å, and found its force constants by perturbation theory, at 500 eV and Γ. They were interpolated to 4×4×4 wavevectors, with the long-ranged forces of the Born charges. A mode's diffusivity sums its couplings to the others by the heat flux, and we gave that sum's delta function a Gaussian's standard deviation of 1.2 meV, which is four spacings of the lower half of the modes. The modes have Bose–Einstein statistics, and the structure is frozen at every temperature. Anharmonicity, the long free paths of sound waves, any electrons' heat and a film's interfaces are left out.", "known_error": "It usually reads low, and it failed its check on films. For about 55 bulk oxide glasses at room temperature, it gave a median 0.8 of the measured value, and 0.65 to 1.1 for eight in ten. About a quarter of those were measured as diffusivities, which we multiplied by our own heat capacities. For 19 oxide and nitride films the median was 0.8 too, but that range was 0.5 to 1.6, and it predicted the changes between one laboratory's films no better than assuming none. In–Zn and In–Ga–Zn oxides read 0.45 to 0.75, and no oxide of Hf or Zr could be checked. Other temperatures are nearly unchecked, and the cold values can be much lower still, as Si₃N₄'s was at 100 K.", "cautions": ["Some of these results are doubtful; see the notes after them."], "at_300_k_w_per_m_k": 0.511, "along_x_y_and_z_at_300_k_w_per_m_k": [0.506, 0.489, 0.539], "by_temperature_w_per_m_k": {"100 K": 0.295, "150 K": 0.38, "200 K": 0.438, "250 K": 0.48, "300 K": 0.511, "400 K": 0.555, "500 K": 0.582, "600 K": 0.599}, "notes_on_the_results": {"cautions": ["In this cell, some interpolated modes away from Γ are imaginary, and are left out."]}}, "dielectric_response": {"method": "Perturbation theory in r²SCAN+rVV10 by our DFT code, on a shifted 2×2×2 mesh, with the ions' part from the harmonic modes at Γ. One soft mode can dominate that part in a cell.", "known_error": "These weren't themselves checked against measurements. In 356 oxide cells both constants were a median 2% above those of a method in VASP, whose static constant erred by about 25% against measured oxides. That one was 1.6 to 1.8 times too high for five of nine films with much La or Zr, and only 0.4 to 0.6 of the four highest measured constants, those of Nb₂O₅, SrTa₂O₆, LaLuO₃ and a bismuth borate.", "electronic_dielectric_constant": 3.67, "static_dielectric_constant": 17.6, "mean_born_charges_e": {"Bi": 4.03, "Hf": 5.04, "O": -2.14, "Si": 3.48}}, "run_times": ["r²SCAN+rVV10 relaxation, perturbation theory with a field and Allen–Feldman sums in our DFT code (101 atoms): 621 s on 16 vCPUs (AMD EPYC)."]}